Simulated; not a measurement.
{"formula": "BaLu2O4", "space_group": "Cmcm", "property": "band gap under pressure", "method": {"name": "r²SCAN, from cells of slightly less and more volume with the shape and atoms relaxed, at 0 K", "program": "dft", "known_error": "In our tests of r²SCAN on nine mostly stiff crystals without moments, the gap's dE/d ln V was on average 1.0 eV from the measured one and its dE/dP 7 meV per GPa, though a soft crystal's error per GPa can be many times that."}, "notes": ["The remaining notes are on the crystal's structure and ground state.", "The gap in r²SCAN is typically 20 to 30% too narrow, by our tests."], "caution": "The crystal's structure or ground state is in some doubt; see the notes after the results.", "values": {"gap_slope_with_pressure_meV_per_GPa": -16.5, "gap_slope_with_log_volume_eV": 2.19, "least_direct_gap_slope_with_log_volume_eV": 2.25, "hydrostatic_bulk_modulus_GPa": 133}, "structure": {"cell": {"a": 3.36, "b": 11.074, "c": 11.287}, "sites": [["Ba", "4c", 0, 0.1125, 0.25], ["Lu", "8f", 0, 0.3654, 0.0703], ["O", "4a", 0, 0, 0], ["O", "4c", 0, 0.4332, 0.25], ["O", "8f", 0, 0.2603, 0.601]], "relaxed_in": "r²SCAN", "starting_structure": "a calculated one from the Materials Project"}, "ground_state": {"method": "r²SCAN", "program": "dft", "energy_above_hull_meV_per_atom": 45, "band_gap_eV": 3.22, "magnetic_order": "none"}, "notes_on_the_results": {"notes": ["With 2% less and more volume (steps of 0.02 in ln V), and the shape and atoms relaxed, the pressure changes by +2.78 and −2.53 GPa, which is a bulk modulus of 133 GPa. Each 1% of volume changes a by 0.34%, b by 0.34% and c by 0.33%.", "The r²SCAN gap changes by −46 meV when squeezed and by +42 meV when stretched, so dE/d ln V is 2.19 eV and dE/dP is −16.5 meV per GPa.", "The least direct gap changes by −47 meV when squeezed and by +43 meV when stretched, so its dE/d ln V is 2.25 eV and its dE/dP is −17.0 meV per GPa.", "The remaining notes are on the crystal's structure and ground state.", "The crystal lies 45 meV per atom above another structure of this formula, one from the Materials Project in space group Pnma."]}, "run_times": {"this_property": ["r²SCAN relaxation in a fixed cell, 6 runs (14 atoms, 192 k-points): from 9 s (1 step) to 23 s (4 steps) on 16 vCPUs (AMD EPYC), summing to 1.7 min.", "r²SCAN single point with band energies, 3 runs (14 atoms, 48 k-points, bands at 28 k-points): 15 to 17 s each on 4 vCPUs (AMD EPYC), summing to 47 s.", "Together these used 30 vCPU-minutes."]}}